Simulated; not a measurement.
{"formula": "CuIn4SnS8", "space_group": "R3m", "property": "orbital make-up of the electronic states", "method": {"name": "r²SCAN, with Löwdin's projections of the states", "program": "our DFT code", "known_error": "In our tests on 61 crystals, our DFT code and VASP agreed within 0.05 eV on a centre and 1 point on a share nine times in ten, but another choice of orbitals often changes a share by 10 to 60% of itself, and typically moves a centre by 0.1 eV, or by 0.3 for an early metal's d and 0.7 for a metal's p."}, "notes": ["Our DFT code projects the states on free atoms' orbitals, made orthogonal by Löwdin's method, and our own script averages over energy, so counts and shares are approximate.", "A shell's centre is the mean energy of the middle 80% of its filled states, over all its element's atoms, and its marks are the means around their 10% and 90% points. Its count includes its share of the bonds, so a formally empty shell has one too.", "Energies are from the Fermi level, and states are counted down to −12 eV, or −17 for In 5s, In 5p, Sn 5s, Sn 5p and S 3p. A shell may have gaps between its marks, so its centre is a mean and needn't be a level. Weight in a distant band can pull a mark far out, and the centre too.", "Densities of states are of both spins, and are converged to about 5%, except beside narrow peaks and in dips. Those at the Fermi level are averaged over about 0.1 eV, so beside a steep edge they take in its tail.", "The rest of the states lies in shells that aren't named, such as most elements' outer s, or in no orbital, as between the atoms. Most metals' empty p shells aren't projected on, so their neighbours' counts and shares take in part of that weight.", "These states are calculated without spin–orbit coupling, which would split In 5p and Sn 5p."], "values": {"filled_shells": {"Cu 3d": {"electrons_per_atom": 9.7, "centre_eV": -2.31, "lower_mark_eV": -4.0, "upper_mark_eV": -1.4}, "In 5s": {"electrons_per_atom": 0.9, "centre_eV": -7.62, "lower_mark_eV": -14.4, "upper_mark_eV": -4.4}, "In 5p": {"electrons_per_atom": 1.5, "centre_eV": null, "lower_mark_eV": null, "upper_mark_eV": -3.2}, "Sn 5s": {"electrons_per_atom": 1.5, "centre_eV": -7.05, "lower_mark_eV": -12.4, "upper_mark_eV": -0.4}, "Sn 5p": {"electrons_per_atom": 1.8, "centre_eV": null, "lower_mark_eV": null, "upper_mark_eV": -3.1}, "S 3p": {"electrons_per_atom": 4.7, "centre_eV": -4.12, "lower_mark_eV": -6.9, "upper_mark_eV": -2.1}}, "states_at_the_fermi_level_per_eV_per_atom": 0.18, "mean_states_per_eV_per_atom_in_ranges_from_the_fermi_level": {"−1.5 to 0 eV": 0.19, "−0.3 to 0 eV": 0.13, "0 to 0.3 eV": 0.23, "0 to 1.5 eV": 0.26}, "shares_at_the_fermi_level_percent": {"S 3p": 48, "Sn 5s": 28, "In 5s": 7, "In 5p": 4, "Cu 3d": 4, "Sn 5p": 1, "the rest": 8}, "states_at_the_fermi_level_per_eV_per_atom_of_its_element": {"Cu 3d": 0.089, "In 5s": 0.042, "In 5p": 0.026, "Sn 5s": 0.69, "Sn 5p": 0.031, "S 3p": 0.15}}, "structure": {"cell": {"a": 7.663, "c": 18.483}, "sites": [["Cu", "3a", 0, 0, 0], ["In", "3a", 0, 0, 0.244], ["In", "9b", 0.1741, 0.8259, 0.4536], ["Sn", "3a", 0, 0, 0.6282], ["S", "3a", 0, 0, 0.3802], ["S", "3a", 0, 0, 0.8696], ["S", "9b", 0.1664, 0.8336, 0.7075], ["S", "9b", 0.1773, 0.8227, 0.2016]], "relaxed_in": "r²SCAN", "starting_structure": "a calculated one from the Alexandria database"}, "ground_state": {"method": "r²SCAN", "program": "our DFT code", "energy_above_hull_meV_per_atom": 40, "magnetic_order": "none"}, "notes_on_the_results": {"notes": ["Part of In 5p lies far down, among the s bands, which pull its lower mark down to −14.5 eV, and can pull its centre too, which comes out at −7.58 eV, so neither is given as a value.", "Part of Sn 5p lies far down, among the s bands, which pull its lower mark down to −14.3 eV, and can pull its centre too, which comes out at −6.65 eV, so neither is given as a value.", "Within 1.5 eV of the Fermi level the density of states, per eV and atom and averaged over about 0.1 eV, is highest (0.83) at −1.35 eV. It stays above half of that from −1.63 to −1.23 eV, which reaches beyond those 1.5 eV. Unaveraged, it is under 0.002, as in a gap or a very light band, from about −1.23 to −1.03 eV."]}, "run_times": {"this_property": ["Our DFT code, r²SCAN single point with density of states (14 atoms, 6×6×6 k-mesh, 11×11×11 k-mesh for the density of states): 42 s on 16 vCPUs (AMD EPYC)."]}}